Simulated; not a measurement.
{"formula": "Fe2Co2NiIrGa2", "space_group": "P-4m2", "property": "relaxed structure and formation energy", "method": {"name": "r²SCAN", "program": "dft", "known_error": "On magnetic metals in our tests, it missed measured formation enthalpies by 0.08 eV per atom and volumes by 2% on average. Its competing phases and elements may have used any of our builds. Put on one zero, their energies agreed within 0.13 meV per atom in nine of ten, but about one magnetic run in fifty ended in another state."}, "notes": ["A learned potential took the relaxation's first steps, and DFT finished it. No distortion of lower symmetry was looked for, except any that an order of spins or orbitals brings, so the crystal may be unstable against one.", "The values with spin–orbit coupling rest on a further run, with no atom moved and the spins started along c. All the others leave it out.", "The hull is built from a list of measured and predicted phases of these elements, in the same method. Most of those were relaxed by a learned potential and then loosely by DFT, which in a few left the potential's cell as it was.", "In our tests the cohesive energies of 22 transition metals missed by 0.4 eV per atom on average, and a compound carries its elements' errors in proportion.", "The states at the Fermi level are averaged over about 0.1 eV.", "A label such as Co1 counts that element's sites, in the structure's order.", "Our list of phases has no other structure of this formula, so none was compared.", "r²SCAN puts the magnetic metals Cr, Fe and Co too low in energy beside many of their compounds, so one that has been made can seem unstable, most of all where that element is among its competing phases. In our tests, the formation energies of CoSb, Co₂P, Zr₂Co, HfCo₂, FeGe, FeSi and Cr₃Si lay about 0.1 to 0.2 eV per atom above measured ones, but those of Pt's alloys with Cr or Fe (CrPt₃, FePt, FePt₃ and Fe₃Pt) lay about as far below.", "r²SCAN can give a metal moments that are too large, or that the real one lacks, and can choose the wrong order."], "structure": {"cell": {"a": 4.11, "c": 5.825}, "sites": [["Fe", "2g", 0, 0.5, 0.243], ["Co", "1a", 0, 0, 0], ["Co", "1c", 0.5, 0.5, 0.5], ["Ni", "1b", 0.5, 0.5, 0], ["Ir", "1d", 0, 0, 0.5], ["Ga", "2g", 0, 0.5, 0.7601]], "relaxed_in": "r²SCAN", "before_relaxation": {"source": "a calculated one from the Open Quantum Materials Database", "space_group": "P-4m2", "cell": {"a": 4.125, "c": 5.829}, "sites": [["Fe", "2g", 0, 0.5, 0.2405], ["Co", "1a", 0, 0, 0], ["Co", "1c", 0.5, 0.5, 0.5], ["Ni", "1b", 0.5, 0.5, 0], ["Ir", "1d", 0, 0, 0.5], ["Ga", "2g", 0, 0.5, 0.7619]]}}, "values": {"formation_energy_eV_per_atom": -0.299, "energy_above_hull_meV_per_atom": 36, "cohesive_energy_eV_per_atom": 4.83, "band_gap_eV": 0.0, "states_at_fermi_level_per_eV_per_atom": 0.33, "unenhanced_sommerfeld_coefficient_mJ_per_K2_per_mol_of_atoms": 0.78, "density_g_per_cm3": 10.46, "volume_Å3_per_atom": 12.3, "magnetic_order": "ferromagnetic", "kind_of_order_is_decided_in_this_method": true, "net_moment_μB_per_formula_unit": 10.57, "formation_energy_with_spin_orbit_eV_per_atom": -0.295, "band_gap_with_spin_orbit_eV": 0.0, "states_at_fermi_level_with_spin_orbit_per_eV_per_atom": 0.35, "dimensions_of_bonding": 3, "is_polar": false, "nearest_neighbours_Å": {"Co–Ga": 2.49, "Ni–Ga": 2.49, "Fe–Co": 2.5, "Fe–Ir": 2.54}, "neighbours": {"Fe": "4 Co (2 at 2.50 and 2 at 2.54 Å), 2 Ni at 2.50 Å, 2 Ir at 2.54 Å and 5 Ga (1 at 2.81 and 4 at 2.91 Å)", "Co1": "4 Ga at 2.49 Å, 4 Fe at 2.50 Å, 4 Ni at 2.91 Å and 2 Ir at 2.91 Å", "Co2": "4 Fe at 2.54 Å, 4 Ga at 2.55 Å, 4 Ir at 2.91 Å and 2 Ni at 2.91 Å", "Ni": "4 Ga at 2.49 Å, 4 Fe at 2.50 Å and 6 Co at 2.91 Å", "Ir": "4 Fe at 2.54 Å, 4 Ga at 2.55 Å and 6 Co at 2.91 Å", "Ga": "4 Co (2 at 2.49 and 2 at 2.55 Å), 2 Ni at 2.49 Å, 2 Ir at 2.55 Å and 5 Fe (1 at 2.81 and 4 at 2.91 Å)"}, "lowest_mixture_of_other_formulas": [{"formula": "FeCo", "space_group": "Pm-3m", "share_of_atoms": 0.365, "formation_energy_eV_per_atom": -0.219, "structure_is_from": "the Materials Project"}, {"formula": "FeCoIrGa", "space_group": "F-43m", "share_of_atoms": 0.269, "formation_energy_eV_per_atom": -0.357, "structure_is_from": "OQMD"}, {"formula": "Ni13Ga9", "space_group": "C2/m", "share_of_atoms": 0.211, "formation_energy_eV_per_atom": -0.376, "structure_is_from": "the Materials Project"}, {"formula": "Ir3Ga5", "space_group": "P-4n2", "share_of_atoms": 0.154, "formation_energy_eV_per_atom": -0.517, "structure_is_from": "the Materials Project"}], "energy_above_that_mixture_meV_per_atom": 36}, "notes_on_the_results": {"notes": ["The formation energy is relative to ferromagnetic bcc Fe, ferromagnetic fcc Co (lower in r²SCAN than its usual form), ferromagnetic fcc Ni, fcc Ir and α-Ga."]}, "run_times": {"relaxation_and_ground_state": ["The learned potential PET-OMat, first guess at the structure, which DFT may not use (8 atoms): 14 s on 4 vCPUs (Intel Xeon).", "r²SCAN single point, 12 runs (8 atoms): from 14 s (360 k-points, light settings) to 53 s (864 k-points, spin-polarised) on 4 vCPUs (Intel Xeon), summing to 5.5 min.", "r²SCAN single point, 7 runs (16 atoms, spin-polarised): from 20 s (196 k-points, light settings) to 59 s (200 k-points, light settings) on 16 vCPUs (Intel Xeon), summing to 4.1 min.", "r²SCAN relaxation, 2 runs (spin-polarised): 24 s (8 atoms, 392 k-points, 5 steps) and 36 s (16 atoms, 196 k-points, 6 steps) on 16 vCPUs.", "r²SCAN relaxation, 2 runs (8 atoms): 19 s (400 k-points, 4 steps) and 44 s (392 k-points, 10 steps) on 4 vCPUs (Intel Xeon).", "r²SCAN single point with band energies (8 atoms, 864 k-points, bands at 205 k-points, spin-polarised): 36 s on 16 vCPUs (Intel Xeon).", "r²SCAN single point with density of states (8 atoms, 245 k-points, 1,960-point k-mesh for the density of states, spin-polarised): 52 s on 16 vCPUs (Intel Xeon).", "r²SCAN+SOC single point with density of states (8 atoms, 245 k-points, 1,960-point k-mesh for the density of states): 58 s on 16 vCPUs (Intel Xeon).", "Together these used 2.5 vCPU-hours."]}}